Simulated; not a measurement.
{"formula": "Tl2HgSiSe4", "space_group": "I-42m", "property": "large polarons", "method": {"name": "r²SCAN+rVV10, by Fröhlich's model and Feynman's solution of it, from the band masses, the Born charges and the vibrations at Γ, with the response to a field in r²SCAN", "program": "dft", "known_error": "In our tests on six simple semiconductors and halides, the electrons' coupling lay within 20% of the value that follows from measurements in five (listed by Devreese, arXiv:cond-mat/0004497) and was half of it in CuCl (whose measured phonon we took from memory), and holes, edges of d or f bands and compounds of Pb, Bi or Po weren't tested."}, "notes": ["Spin–orbit coupling is left out. Where an edge is made of the levels of Tl or Hg or Se, other than s levels, it can change that carrier's mass severalfold, and the other values change with the mass.", "Masses are in electron masses, at the polar phonons' energy from each band edge, and α is the Fröhlich coupling. The model leaves out short-range forces, which can trap a carrier whatever its α.", "Here k is in the reciprocal vectors of the cell that is given.", "The remaining notes are on the crystal's structure and ground state.", "Without spin–orbit coupling, a narrow gap in r²SCAN+rVV10 of a compound of Sb, Te, Hg or Tl can be too wide as well as too narrow.", "With spin–orbit coupling a gap in r²SCAN+rVV10 is usually too narrow, so it needn't be nearer the real one than the gap without."], "caution": "Some of these results are doubtful; see the notes after them.", "values": {"electron_frohlich_coupling": null, "electron_polaron_binding_meV": null, "electron_polaron_mass_m_e": null, "hole_frohlich_coupling": null, "hole_polaron_binding_meV": null, "hole_polaron_mass_m_e": null, "mean_longitudinal_polar_phonon_meV": null}, "structure": {"cell": {"a": 7.969, "c": 6.744}, "sites": [["Tl", "4c", 0, 0.5, 0], ["Hg", "2a", 0, 0, 0], ["Si", "2b", 0, 0, 0.5], ["Se", "8i", 0.1627, 0.1627, 0.294]], "relaxed_in": "r²SCAN+rVV10", "starting_structure": "a calculated one from the Materials Project"}, "ground_state": {"method": "r²SCAN+rVV10", "program": "dft", "energy_above_hull_meV_per_atom": 0, "magnetic_order": "none"}, "notes_on_the_results": {"notes": ["A polar vibration is so soft that the coupling depends on small errors in the forces. The lowest polar one lies at 25 cm⁻¹, and its kinetic energy is 55% Tl and 38% Hg. Adding (2.5 meV)² to the square of each vibration's energy changes the coupling by more than our limit of 8%.", "ε∞ is 8.63 and ε₀ is 24.8, and 1/ε∞ − 1/ε₀, as a mean over directions, is 0.0757. The longitudinal polar modes that screen most lie between 5 and 24 meV. One mean stands for them only roughly. Of all this, only ε∞ counts as a value.", "Electrons, at the zone-boundary point k = (1, 0, 0): the conductivity mass is 0.49, and α uses ⟨√m⟩² = 0.50. Summed over the polar modes, α is 1.84, and with a mean phonon of 13 meV the length √(ħ/2mω) is 24.5 Å. The polaron is bound by 24.0 meV, and its mass is 0.70. None of these numbers for the electrons counts as a value, since they rest on that soft vibration.", "Holes, at the zone-boundary point k = (1, 0, 0): the conductivity mass is 0.76, and α uses ⟨√m⟩² = 0.97. Summed over the polar modes, α is 2.54, and with a mean phonon of 13 meV the length √(ħ/2mω) is 17.6 Å. The polaron is bound by 33.3 meV, and its mass is 1.7. With the band's anisotropy, the coupling is taken to add to the polaron's mass as α = 3.69 would in a round band. By direction and band, the masses run from about 0.47 to 9.2 or more, so one mass stands for them only roughly. None of these numbers for the holes counts as a value, since they rest on that soft vibration.", "With so narrow a calculated gap, ε∞ and a light band's mass can be far off, and the polarons' values with them."]}, "run_times": {"this_property": ["r²SCAN+rVV10 finite-difference Γ-point phonons with their ground state, 2 runs (8 atoms): 34 s (5×5×5 k-mesh) and 2.5 min (8×8×8 k-mesh) on 16 vCPUs (AMD EPYC).", "r²SCAN DFPT permittivity and Born charges with their ground state (8 atoms, 5×5×5 k-mesh, further k-points of its own for the field's response): 22 s on 16 vCPUs (AMD EPYC).", "r²SCAN+rVV10 single point with band energies (8 atoms, 45 k-points, bands at 49 k-points): 19 s on 4 vCPUs (AMD EPYC).", "Together these used 56 vCPU-minutes."]}}